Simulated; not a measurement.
{"formula": "CuAl3Se5", "space_group": "P1", "property": "Seebeck coefficient against doping and temperature", "of": {"carriers": "electrons"}, "method": {"name": "Boltzmann equation at a constant relaxation time, on HSE06's bands with spin–orbit coupling, as our own script fitted them to its levels and r²SCAN's", "program": "The DFT code and BoltzTraP2 26.3.1", "known_error": "In our only tests with gaps over 1 eV in r²SCAN, on three oxides and TiCoSb, whose gaps reach 2.2 eV, it fell short of all 14 measured coefficients, typically by a third."}, "notes": ["BoltzTraP2 interpolated the bands from 537 k-points that symmetry leaves distinct, and misses further points near the edges by about 1 meV.", "Each mass is that of one parabolic band with as many electrons and the same conductivity or Seebeck coefficient.", "The values without an axis are for grains of all orientations side by side. In so low a symmetry the axes are the conductivity's principal ones, which are found anew at each doping and temperature.", "While one sign of carrier conducts, the coefficient depends on how the relaxation time changes with energy, and not on its length. The second set of values has scattering in proportion to the density of states, which in doped crystals missed measurements by more, nearly always falling short, and sometimes had the wrong sign.", "Doping only moves the Fermi level in the static crystal's bands, which is crude at 10²¹ per cm³. Phonon drag and polarons are left out, and whether the crystal can be so doped or so heated isn't calculated.", "The remaining notes are on the crystal's structure and ground state.", "r²SCAN puts Cu's and Ag's filled d levels too high, so such a compound's gap is typically 0.6 to 1.1 eV too narrow, and can close."], "values": {"net_doping_per_cm3": [1e+18, 1e+19, 1e+20, 1e+21], "seebeck_coefficient_microvolt_per_K": {"300 K": [-290, -125, -89, -28], "600 K": [-438, -261, -155, -53], "900 K": [-553, -363, -208, -77]}, "seebeck_coefficient_with_scattering_by_density_of_states_microvolt_per_K": {"300 K": [-235, -69, 20, -8], "600 K": [-326, -138, -8, -15], "900 K": [-402, -210, -55, -19]}, "seebeck_coefficient_by_axis_microvolt_per_K": {"best conducting": {"300 K": [-290, -126, -90, -28], "600 K": [-440, -263, -157, -52], "900 K": [-555, -365, -210, -75]}, "second": {"300 K": [-289, -124, -89, -32], "600 K": [-435, -258, -156, -61], "900 K": [-554, -364, -212, -87]}, "third": {"300 K": [-290, -125, -87, -23], "600 K": [-438, -260, -152, -46], "900 K": [-548, -358, -202, -68]}}, "conductivity_over_relaxation_time_1e18_per_ohm_m_s": {"300 K": [0.14, 1.3, 8.9, 60], "600 K": [0.11, 1.1, 8.3, 57], "900 K": [0.089, 0.87, 7.6, 53]}, "conductivity_over_relaxation_time_by_axis_1e18_per_ohm_m_s": {"best conducting": {"300 K": [0.15, 1.4, 9.7, 68], "600 K": [0.12, 1.2, 9.1, 64], "900 K": [0.097, 0.95, 8.3, 59]}, "second": {"300 K": [0.14, 1.3, 8.5, 60], "600 K": [0.11, 1.1, 8.1, 58], "900 K": [0.088, 0.86, 7.4, 55]}, "third": {"300 K": [0.13, 1.2, 8.4, 51], "600 K": [0.11, 1.0, 7.8, 49], "900 K": [0.083, 0.81, 6.9, 45]}}, "fermi_level_above_the_conduction_band_bottom_eV": {"300 K": [-0.02, 0.07, 0.22, 0.48], "600 K": [-0.11, 0.02, 0.19, 0.47], "900 K": [-0.25, -0.07, 0.14, 0.46]}, "conductivity_mass_in_electron_masses": {"300 K": [0.21, 0.22, 0.32, 0.47], "600 K": [0.25, 0.26, 0.34, 0.49], "900 K": [0.32, 0.32, 0.37, 0.53]}, "seebeck_mass_in_electron_masses": {"300 K": [0.2, 0.22, 0.67, 0.93], "600 K": [0.32, 0.37, 0.69, 0.9], "900 K": [0.53, 0.56, 0.74, 0.89]}, "highest_power_factor_over_relaxation_time_1e10_W_per_m_K2_s": {"300 K": 8.2, "600 K": 25, "900 K": 42}, "doping_at_that_power_factor_per_cm3": {"300 K": 2e+20, "600 K": 3e+20, "900 K": 4e+20}, "seebeck_coefficient_at_that_power_factor_microvolt_per_K": {"300 K": -69, "600 K": -108, "900 K": -135}, "with_a_coefficient_of_at_least_100_microvolt_per_K": {"highest_power_factor_over_relaxation_time_1e10_W_per_m_K2_s": {"300 K": 2.4}, "doping_at_that_power_factor_per_cm3": {"300 K": 2e+19}, "seebeck_coefficient_at_that_power_factor_microvolt_per_K": {"300 K": -101}}, "gap_of_these_bands_eV": 2.76}, "structure": {"cell": {"a": 5.534, "b": 6.728, "c": 6.799, "alpha": 79.7, "beta": 65.99, "gamma": 65.78}, "sites": [["Cu", "1a", 0, 0, 0], ["Al", "1a", 0.2342, 0.2025, 0.4084], ["Al", "1a", 0.6225, 0.5901, 0.1995], ["Al", "1a", 0.7956, 0.8021, 0.6193], ["Se", "1a", 0.1613, 0.9018, 0.3084], ["Se", "1a", 0.3631, 0.1087, 0.713], ["Se", "1a", 0.5522, 0.3072, 0.0952], ["Se", "1a", 0.7592, 0.4923, 0.5127], ["Se", "1a", 0.97, 0.6861, 0.9027]], "relaxed_in": "r²SCAN", "starting_structure": "a guess, made by putting other elements into another crystal's structure, and relaxing or resizing it with learned potentials"}, "ground_state": {"method": "r²SCAN", "program": "dft", "energy_above_hull_meV_per_atom": 2, "magnetic_order": "none"}, "notes_on_the_results": {"notes": ["The bands are r²SCAN's, corrected by a fit to HSE06's own levels at 44 k-points. Near the edges the fit misses a point that is left out of it by about 6 meV, on average.", "The bands have a gap of 2.76 eV, against a gap of 2.13 eV in r²SCAN with spin–orbit coupling.", "Within 0.3 eV of their bottom, the conduction bands have minima at Γ (one valley), at the zone-boundary point k = (0, 0.5, 0.5) (one valley, 0.17 eV higher), at the zone-boundary point k = (0, 0, 0.5) (one valley, 0.19 eV higher) and at the zone-boundary point k = (0, 0.5, 0) (one valley, 0.20 eV higher). Here k is in the reciprocal axes of the conventional cell. Valleys with a barrier of under 15 meV between them count as one.", "The highest power factor is sought among the dopings of 10¹⁷ to 10²¹ per cm³ that give the coefficient the carriers' own sign, and leave the Fermi level within 0.5 eV of the gap. At 300 K its coefficient is under 100 μV/K in size, so the carriers' own conduction of heat would leave a poor thermoelectric."]}, "run_times": {"this_property": ["r²SCAN+SOC single point with band energies, 8 runs (9 atoms, 48 k-points): from 12 s (bands at 37 k-points) to 75 s (bands at 131 k-points) on 16 vCPUs, summing to 5.0 min.", "Gaussian-process model of a hybrid's correction to the bands, 3 runs: 4 to 6 s each on 4 vCPUs (AMD EPYC), summing to 15 s.", "HSE06+SOC single point with band energies, 2 runs (9 atoms, 3×3×3 k-mesh, light settings): 4.0 min (bands at 18 k-points) and 4.8 min (bands at 12 k-points) on 16 vCPUs (Intel Xeon).", "BoltzTraP2, band interpolation and Boltzmann transport (9 atoms, 14 bands, 537 irreducible k-points): 12 s on 4 vCPUs (AMD EPYC).", "BoltzTraP2, band interpolation and search for valleys (9 atoms, 14 bands, 537 irreducible k-points): 6 s on 4 vCPUs (AMD EPYC).", "Together these used 3.7 vCPU-hours."]}}